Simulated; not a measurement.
{"material": "P4mm BaTiO₃(100), distorted by relaxation, on Fm-3m Cu(100)", "what": "A dielectric film's permittivity, and the inverse capacitance of its ideal interface, calculated in r²SCAN+rVV10", "check_against_measurements": "The interface capacitance from this method failed its check against measurements, so it is only an ideal, abrupt interface's and shouldn't be taken for a real device's. On six measured capacitors it did worse than guessing, being about 60 m²/F too low for two of amorphous Al₂O₃, for which sapphire stood in, and from 7 too low to 9 too high for the others. The permittivities were far better than guessing, but also missed the bars that were set beforehand: the static one through a few crystals with soft modes, and the electronic one narrowly.", "cell": {"method": "Both lattices are from r²SCAN+rVV10 in VASP, and the electrode is strained to fit the film. This is the pair's smallest fit, whose faces needn't be those that would grow. The learned potential PET-MAD, with D3's dispersion, relaxed 32 placings and chose the endings and how the two lie. r²SCAN+rVV10 in our DFT code then relaxed the stack to 0.01 eV/Å, within any symmetry that it nearly had, and with the electrode's last 3 Å held where that potential left it. The DFT runs have no spin. It wasn't searched for unstable modes, and nothing tests whether the two would react.", "film": {"bulk_lattice_lengths_A": [3.976, 3.976, 4.038], "atoms": 60, "thickness_between_outer_atoms_A": 22.0, "plane_at_the_interface_before_relaxing": "2 Ti and 4 O"}, "electrode": {"bulk_lattice_lengths_A": [3.569, 3.569, 3.569], "atoms": 30, "thickness_between_outer_atoms_A": 8.9, "plane_at_the_interface_before_relaxing": "5 Cu", "strain_in_the_plane": "+1.2% and −0.4%"}, "shortest_distance_across": "2.02 Å, from the electrode's Cu to the film's O"}, "warnings": ["Some of these results are doubtful; see the notes after them."], "with_frozen_ions": {"method": "r²SCAN+rVV10, with electrons and then holes drawn in by a charged sheet over the film. The ions are frozen.", "program": "our DFT code", "no_value": "The gate changed the filling of the film's own levels by more than our limit, which is 2% of the added carriers, with both electrons and holes. That says nothing of a real stack's leakage, since this functional's gaps are too narrow and the levels may belong to the film's cut faces."}, "bulk_crystal": {"method": "The dielectric response of the film's bulk crystal in r²SCAN+rVV10, along the film's normal, at 0 K and in a fixed cell", "program": "our DFT code", "known_error": "Against measurements, the electronic value was 5% too high on average (41 crystals). The static one was a median of 5% off (43), but up to 60% too high where a mode is soft, and over three times too high in rutile.", "why_null": "The crystal has an unstable mode at 0 K, and so no static permittivity.", "pressure_at_this_lattice_GPa": 0.0, "static_permittivity": null, "electronic_permittivity": 5.81}, "structure": {"about": "As relaxed above. The first 60 atoms are the film's.", "cell_in_the_plane_A": [[3.976, 4.038], [-3.976, 4.038]], "symbols": "Ba O Ti O O Ba O Ti O O Ba O Ti O O Ba O Ti O O Ba O Ti O O Ba O Ti O O Ba O Ti O O Ba O Ti O O Ba O Ti O O Ba O Ti O O Ba O Ti O O Ba O Ti O O Cu Cu Cu Cu Cu Cu Cu Cu Cu Cu Cu Cu Cu Cu Cu Cu Cu Cu Cu Cu Cu Cu Cu Cu Cu Cu Cu Cu Cu Cu", "positions_A": "-0.02 0.05 38.76; -2.01 6.10 38.80; 1.97 2.08 36.94; 1.97 4.08 36.88; -0.02 2.07 36.87; -0.03 0.07 34.86; -2.00 6.09 34.82; 1.93 2.15 32.92; 1.98 4.01 32.85; 0.01 2.03 32.85; -0.03 0.07 30.88; -1.99 6.07 30.82; 1.93 2.14 28.93; 1.98 4.00 28.85; 0.02 2.02 28.85; -0.03 0.06 26.89; -1.99 6.06 26.83; 1.93 2.13 24.94; 1.99 3.99 24.86; 0.02 2.01 24.85; -0.02 0.04 22.89; -1.98 6.04 22.83; 1.94 2.11 20.95; 1.99 3.97 20.85; 0.03 1.98 20.84; -0.01 0.03 18.88; -1.97 6.03 18.80; 1.96 2.11 16.93; 2.22 3.97 16.83; 0.02 2.18 16.83; -0.02 4.09 38.76; 1.97 6.10 38.80; -2.01 2.08 36.94; -2.01 4.08 36.88; -0.02 6.11 36.87; -0.03 4.10 34.86; 1.97 6.09 34.82; -2.05 2.15 32.92; -2.00 4.01 32.85; 0.01 6.07 32.85; -0.03 4.11 30.88; 1.98 6.07 30.82; -2.05 2.14 28.93; -1.99 4.00 28.85; 0.02 6.06 28.85; -0.03 4.09 26.89; 1.99 6.06 26.83; -2.05 2.13 24.94; -1.99 3.99 24.86; 0.02 6.04 24.85; -0.02 4.08 22.89; 2.00 6.04 22.83; -2.04 2.11 20.95; -1.97 3.97 20.86; 0.03 6.04 20.85; -0.02 4.06 18.87; 1.99 6.02 18.85; 1.94 6.11 16.99; -2.18 3.93 16.82; 0.05 5.79 16.80; 2.01 6.02 6.00; -2.76 3.59 7.71; 2.01 6.02 9.47; -2.74 3.59 11.22; 2.00 6.02 13.12; -2.66 3.73 14.85; 0.42 1.17 6.00; -0.38 2.79 7.71; 0.42 1.17 9.48; -0.38 2.76 11.23; 0.33 1.12 12.99; -0.27 2.66 14.86; 1.21 3.59 6.00; 0.42 5.21 7.71; 1.21 3.59 9.48; 0.42 5.23 11.23; 1.17 3.68 12.99; 0.30 5.31 14.86; -0.38 6.82 6.00; 2.80 4.40 7.71; -0.39 6.83 9.48; 2.78 4.40 11.22; -0.30 6.88 12.99; 2.68 4.30 14.87; -1.17 4.40 6.00; -1.97 6.02 7.71; -1.17 4.41 9.48; -1.97 6.02 11.29; -1.13 4.32 12.99; -1.96 6.02 14.38"}, "notes_on_the_results": {"warnings": ["In the film's middle, bonds have changed by 0.06 Å rms and the spacing by +0.5%. So it is no longer quite the named crystal."]}, "run_times": ["structure search with the learned potential PET-MAD and D3 (90 atoms): 406 s on 16 vCPUs (AMD EPYC).", "r²SCAN+rVV10 relaxation of the stack in our DFT code (90 atoms): 859 s on 16 vCPUs (AMD EPYC).", "r²SCAN+rVV10 gating of the stack in our DFT code, with no result, 2 runs: 882 to 1,198 s each on 16 vCPUs (AMD EPYC, Intel Xeon).", "r²SCAN+rVV10 dielectric response of the bulk crystal in our DFT code (5 atoms): 34 s on 16 vCPUs (AMD EPYC)."]}